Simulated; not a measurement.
{"formula": "C2H12FN6O3P", "space_group": "Cm", "property": "refractive index and optical absorption", "method": {"name": "r²SCAN+rVV10 by independent particles, moved to HSE06's gap, without excitons, local fields, phonons or spin–orbit coupling", "program": "dft", "known_error": "In our tests on three crystals of molecules or rare-gas atoms the refractive index was 6 to 9% too high, partly because their relaxed cells are denser than the measured ones."}, "notes": ["The onsets rest on HSE06's gap, which is too narrow in such crystals, and leave out excitons, which lower a real edge and so take back much of that error, or reverse it. In our two tests, that gap lay 0.3 and 0.4 eV above the measured edge of absorption.", "Coordinates of k are in the reciprocal axes of the conventional cell.", "The remaining notes are on the crystal's structure and ground state.", "In a crystal of molecules, the gap in r²SCAN+rVV10 was typically 35 to 45% narrower than by G₀W₀ in our tests."], "structure": {"cell": {"a": 13.082, "b": 7.289, "c": 11.357, "beta": 119.36}, "sites": [["C", "2a", 0, 0, 0], ["C", "2a", 0.4728, 0, 0.2889], ["C", "4b", 0.4756, 0.2504, 0.64], ["H", "4b", 0.0089, 0.3422, 0.8257], ["H", "4b", 0.0131, 0.2804, 0.013], ["H", "4b", 0.1004, 0.3422, 0.2858], ["H", "4b", 0.1162, 0.1954, 0.62], ["H", "4b", 0.1345, 0.1651, 0.1344], ["H", "4b", 0.13, 0.2694, 0.8122], ["H", "4b", 0.3104, 0.2673, 0.4812], ["H", "4b", 0.3206, 0.2244, 0.6403], ["H", "4b", 0.3337, 0.1203, 0.294], ["H", "4b", 0.3502, 0.3798, 0.8525], ["H", "4b", 0.4839, 0.2796, 0.2844], ["H", "4b", 0.4819, 0.3448, 0.4746], ["P", "2a", 0.3167, 0, 0.8423], ["P", "2a", 0.7893, 0, 0.2591], ["O", "2a", 0.45, 0, 0.9165], ["O", "2a", 0.9208, 0, 0.3128], ["O", "4b", 0.2458, 0.325, 0.2924], ["O", "4b", 0.2647, 0.1755, 0.7636], ["N", "2a", 0.3714, 0, 0.2898], ["N", "2a", 0.8926, 0, 0.8938], ["N", "4b", 0.0239, 0.3422, 0.2889], ["N", "4b", 0.0277, 0.2154, 0.5667], ["N", "4b", 0.0421, 0.2779, 0.7724], ["N", "4b", 0.0534, 0.1584, 0.053], ["N", "4b", 0.3593, 0.2432, 0.5822], ["F", "2a", 0.2809, 0, 0.957], ["F", "2a", 0.7314, 0, 0.0994]], "relaxed_in": "r²SCAN+rVV10", "starting_structure": "a calculated one from the Materials Project"}, "values": {"refractive_index_at_long_wavelengths": 1.53, "electronic_permittivity": 2.33, "refractive_index_at_589_nm": 1.54, "refractive_index_at_589_nm_by_polarisation": {"along c": 1.52, "along b": 1.53, "perpendicular to the bc plane": 1.58}, "birefringence_at_long_wavelengths": 0.056, "birefringence_at_589_nm": 0.059, "abbe_number": 56, "onset_of_direct_absorption_at_1_per_μm_eV": 6.87, "onset_above_band_gap_eV": 0.37, "onset_of_direct_absorption_at_10_per_μm_eV": 7.15, "direct_absorption_at_589_nm_per_μm": 0, "efficiency_of_an_ideal_solar_cell_0.5_μm_thick_by_direct_absorption_percent": 0.0}, "ground_state": {"method": "r²SCAN+rVV10", "program": "dft", "energy_above_hull_meV_per_atom": 12, "magnetic_order": "none"}, "notes_on_the_results": {"notes": ["Every transition is moved up by 1.08 eV, which makes the least direct gap 6.55 eV, as in HSE06. The band gap in HSE06 is 6.50 eV, and without phonons nothing is absorbed between the two.", "The transition across r²SCAN+rVV10's least direct gap, at the zone-boundary point k = (1, 0, −0.5), is forbidden or nearly so: its Kane energy 2|p|²/m is under 0.01 eV. The first transition at that point whose mean Kane energy is 1 eV or more lies 0.41 eV higher.", "Direct absorption that is under 1 per μm, but can still matter in a thick piece, begins at the least direct gap of 6.55 eV.", "Some polarisation reaches 1 per μm at 6.78 eV, and at 6.96 eV all of them do, a spread of 0.18 eV. The first polarisation lies along b and the last at 51° from c, 90° apart.", "Up to 14 eV, the mean ε₂, smoothed by 0.1 eV, has peaks of 3.7 at 7.7 eV and 1.7 at 10.9 eV."]}, "run_times": {"this_property": ["HSE06 single point with band energies (50 atoms, 12 k-points, bands at 4 k-points): 32 s on 16 vCPUs (AMD EPYC).", "r²SCAN+rVV10 single point with independent-particle optics (50 atoms, 48 k-points, 197 bands, k·p interpolation between the k-points): 39 s on 16 vCPUs (AMD EPYC).", "r²SCAN+rVV10 single point with independent-particle optics (50 atoms, 48 k-points, 1 k-point for the optics, 80 empty bands): 44 s on 16 vCPUs (AMD EPYC).", "Together these used 31 vCPU-minutes."]}}